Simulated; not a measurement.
{"formula": "Cs2SnI6", "space_group": "Fm-3m", "property": "the phonon spectrum, its stability, and the vibrational entropy and zero-point energy", "method": {"name": "harmonic phonons, starting from the crystal as relaxed in r²SCAN+rVV10", "program": "dft", "settings": {"functional": "PBEsol"}, "run_in": "PBEsol", "as_run": ["The crystal was first relaxed again in that method, from 43.51 to 42.83 Å³ per atom. There it has lost its gap, so these are the phonons of another electronic state."], "by_quantity": ["standard entropy: PBEsol, harmonic, at 298 K, on the crystal relaxed again in that", "heat capacity: PBEsol, harmonic, at constant volume, at 298 K, on the crystal relaxed again in that", "highest phonon at Γ without LO–TO splitting: PBEsol, harmonic, on the crystal relaxed again in that"], "in_general": "Force constants come from frozen waves, after relaxing the crystal again if the functional is another, and the LO–TO splitting from Born charges. Anharmonicity is left out, so a structure that heat keeps stable can have imaginary modes. Soft modes depend strongly on the cell, and therefore on the functional. Nine in ten simple crystals' entropies lie within 6% of measured ones (76 tests; CRC Handbook; Robie and Hemingway, 1995). The DFT code gives the forces and Born charges. Our own scripts find the force constants and frequencies at the calculated wavevectors. phonopy interpolates between them, and the scripts sum over its modes."}, "notes": ["Dispersion: every mode's frequency in cm⁻¹ along three lines from Γ, in the reciprocal axes of the conventional cell, up to the wave that doubles the primitive cell. A point with * is interpolated."], "structure": {"cell": {"a": 11.613}, "sites": [["Cs", "8c", 0.25, 0.25, 0.25], ["Sn", "4a", 0, 0, 0], ["I", "24e", 0.2474, 0, 0]], "relaxed_in": "r²SCAN+rVV10", "starting_structure": "a measured one from the Crystallography Open Database"}, "values": {"has_no_imaginary_phonon_by_PBEsol": true, "lowest_optical_phonon_at_Γ_(negative_if_imaginary)_by_PBEsol_in_cm⁻¹": 5, "highest_phonon_at_Γ_without_the_LO_shift_by_PBEsol_in_cm⁻¹": 158, "lowest_phonon_among_the_waves_that_double_the_cell_(negative_if_imaginary)_by_PBEsol_in_cm⁻¹": 10, "most_imaginary_phonon_(negative_or_0_if_there_is_none)_by_PBEsol_in_cm⁻¹": 0, "top_of_the_phonon_spectrum_by_PBEsol_in_cm⁻¹": 171, "mean_phonon_frequency_by_PBEsol_in_cm⁻¹": 63, "ratio_of_the_lowest_phonon_gap's_upper_edge_to_its_lower_(1_if_there_is_no_gap)_by_PBEsol": 1.19, "zero-point_energy_by_PBEsol_in_meV_per_atom": 11.7, "vibrational_entropy_at_298_K_by_PBEsol_in_J/(K·mol_of_atoms)": 60.3, "harmonic_heat_capacity_at_298_K_by_PBEsol_in_J/(K·mol_of_atoms)": 24.7}, "notes_on_the_results": {"notes": ["Harmonic phonons with PBEsol, by frozen waves at 3 distinct wavevectors, interpolated by phonopy from a superlattice that is at least 16 Å across. The softest waves were calculated again with more k-points. The crystal was first relaxed again in that method, from 43.51 to 42.83 Å³ per atom. There it has lost its gap, so these are the phonons of another electronic state. The electrons are smeared by 0.15 eV, which weakens any anomaly that comes from the Fermi surface.", "Structure in PBEsol: {\"group\": \"Fm-3m\", \"cell\": {\"a\": 11.553}, \"sites\": [[\"Cs\", \"8c\", 0.25, 0.25, 0.25], [\"Sn\", \"4a\", 0, 0, 0], [\"I\", \"24e\", 0.2484, 0, 0]]} Neighbours: Cs has 12 I at 4.08 Å [CsI₁₂ cuboctahedron]. Sn has 6 I at 2.87 Å [SnI₆ octahedron]. I has 1 Sn at 2.87 Å and 4 Cs at 4.08 Å.", "Stability: no mode is imaginary at the wavevectors that were calculated, and the interpolation finds none between them, though it can miss a weak instability to a uniform strain. But the mode of 5 cm⁻¹ at Γ is within the calculation's noise of zero, and so might be imaginary.", "At Γ the optical modes are at 5 (×3), 34 (×3), 38 (×3), 46 (×3), 67 (×3), 74 (×3), 91 (×2), 118 and 158 (×3) cm⁻¹. The whole spectrum's top is 171 cm⁻¹.", "On the zone's boundary, where a wave doubles the cell, the lowest mode at each point is 10 cm⁻¹ at X and 17 cm⁻¹ at L. The softest has 100% of its kinetic energy on I, and moves the atoms mostly across the wavevector. I moves furthest.", "Branches, with each element's share of their kinetic energy: 15 from 0 to 50 cm⁻¹ (58% I, 39% Cs); 6 from 60 to 79 cm⁻¹ (90% I); 2 from 91 to 110 cm⁻¹ (99% I); 1 from 117 to 118 cm⁻¹ (100% I); 3 from 151 to 171 cm⁻¹ (67% Sn, 33% I). The widest gap between them spans 33 cm⁻¹. The lowest gap runs from 50 to 60 cm⁻¹, and the frequency of its upper edge is 1.19 times that of its lower edge.", "The mean frequency is 63 cm⁻¹. By element it is 37 for Cs, 123 for Sn and 61 for I. At 298 K the root-mean-square displacement along one axis is 0.233 Å for Cs, 0.161 Å for Sn and 0.248 Å for I. No displacement here counts as a value, and each may be far off, since they rest on a mode that is too near zero beside the calculation's noise.", "The zero-point energy is 11.7 meV per atom, and the vibrational free energy, with it, is −108 meV per atom at 298 K, −327 at 600 K and −678 at 1000 K. At 298 K the entropy is 60.3 and the heat capacity at constant volume 24.7 J/(K·mol of atoms), which is 99% of 3R. These leave out anharmonicity, thermal expansion and the electrons' part.", "Along (ζ, 0, 0), ζ = 0: 0 (×3), 5 (×3), 34 (×3), 38 (×3), 46 (×3), 67 (×3), 74 (×3), 91 (×2), 118, 158 (×3); ζ = 1/2*: 8, 16 (×2), 21 (×2), 24, 35 (×2), 35, 38 (×2), 42, 46, 47 (×2), 64 (×2), 68, 73, 74 (×2), 91, 101, 117, 158 (×2), 159; ζ = 1: 10, 25 (×2), 26 (×2), 35, 37 (×2), 37, 38 (×2), 44, 46, 48 (×2), 60 (×2), 68, 72, 72 (×2), 92, 110, 117, 156 (×2), 157.", "Along (ζ, ζ, 0), ζ = 0: as above; ζ = 1/2*: 15, 19, 20, 22, 25, 32, 33, 36, 37, 38, 39, 40, 45, 47, 50, 64, 64, 64, 69, 74, 76, 99 (×2), 117, 151, 157, 165; ζ = 1: 10, 25 (×2), 26 (×2), 35, 37 (×2), 37, 38 (×2), 44, 46, 48 (×2), 60 (×2), 68, 72, 72 (×2), 92, 110, 117, 156 (×2), 157.", "Along (ζ, ζ, ζ), ζ = 0: as above; ζ = 1/4*: 11 (×2), 15, 15 (×2), 25, 34 (×2), 36, 38 (×2), 41, 43, 48 (×2), 66 (×2), 66, 72 (×2), 77, 95 (×2), 117, 155 (×2), 165; ζ = 1/2: 17 (×2), 20 (×2), 21, 36 (×3), 37 (×2), 39, 40, 42, 50 (×2), 64 (×2), 65, 69 (×2), 79, 99 (×2), 117, 151 (×2), 171."]}, "run_times": {"this_calculation": ["PBEsol single point, 3 runs (9 atoms): from 6 s (3×3×3 k-mesh) to 16 s (8×8×8 k-mesh) on 4 vCPUs (Intel Xeon), summing to 32 s.", "PBEsol single point, 18 runs: from 12 s (9 atoms, 6×6×6 k-mesh) to 2.7 min (18 atoms, 256 k-points) on 16 vCPUs, summing to 20 min.", "PBEsol relaxation, 2 runs (9 atoms): 10 s (6×6×6 k-mesh, 2 steps) and 14 s (5×5×5 k-mesh, 5 steps) on 4 vCPUs (Intel Xeon).", "phonopy, phonon spectrum and thermal properties from given force constants (9 atoms): 2 s on 4 vCPUs (Intel Xeon).", "phonopy, phonon dispersion from given force constants (9 atoms): 1 s on 4 vCPUs (Intel Xeon).", "Together these used 5.3 vCPU-hours."]}}